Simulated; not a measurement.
{"formula": "NpO2Cl", "space_group": "P2_1/m", "property": "effective masses", "method": {"name": "r²SCAN+rVV10 without spin–orbit coupling or phonons, as the bare bands' conductivity masses, averaged over each edge's carriers at 300 K", "program": "The DFT code and BoltzTraP2 26.3.1"}, "notes": ["The layers lie in the ab plane.", "A carrier's mass is the harmonic mean over directions.", "The distance to the next band is the least at one k-point, among the states within 0.1 eV of the edge.", "The masses are averaged over magnetic domains.", "The moments are held in their order, which a real crystal may have lost at 300 K. Another order, even of nearly the same energy, can halve or double a heavy mass.", "Values are capped at 50 mₑ. A heavier mass is only rough, and the interpolation's noise can make it far too light.", "In reality an actinide's 5f bands are much changed by spin–orbit coupling and by correlation, which are left out, so the figures for any edge that is made of them are only a rough guide.", "The remaining notes are on the crystal's structure and ground state.", "A partly filled 5f shell has several states in r²SCAN, and a calculation can end in one that is up to 0.1 eV per atom above the lowest, with another gap and another ranking of the magnetic orders. An order of the 5f electrons can distort a crystal far more here than it really does: in our tests it strained a cubic one by 3.5%.", "The ground state's moments on neptunium are the spins alone, without the orbital moments that spin–orbit coupling brings. The real moments on neptunium, and their order, may be quite different, or they may vanish.", "r²SCAN puts the filled 5f levels of neptunium too high and the empty ones too low, so the real gap may be much wider than r²SCAN's, as it was by 1.5 to 2 eV in our tests of three dioxides.", "With spin–orbit coupling a gap in r²SCAN+rVV10 is usually too narrow, so it needn't be nearer the real one than the gap without.", "r²SCAN+rVV10 can choose the wrong magnetic order, or give one to a crystal that really has none."], "caution": "Some of these results are doubtful; see the notes after them.", "values": {"electron_mass_mₑ": 4.0, "electron_masses_by_direction_mₑ": {"along b": 2.7, "along a": 2.7, "normal to the ab plane": "over 50"}, "electron_mass_within_layers_mₑ": 2.7, "electron_density_of_states_mass_mₑ": 5.1, "effective_density_of_conduction_states_at_300_K_per_cm3": 2.9e+20, "distance_to_the_next_conduction_band_of_its_spin_eV": 0.03, "hole_mass_mₑ": 29, "hole_masses_by_direction_mₑ": {"along b": 20, "at 22° from [101]": 31, "at 22° from [10−1]": 47}, "hole_mass_within_layers_mₑ": 27, "hole_density_of_states_mass_mₑ": 16, "effective_density_of_valence_states_at_300_K_per_cm3": 1.6e+21, "distance_to_the_next_valence_band_of_its_spin_eV": 0.02}, "structure": {"cell": {"a": 4.084, "b": 3.9, "c": 9.608, "beta": 101.81}, "sites": [["Np", "2e", 0.0514, 0.25, 0.1704], ["O", "2e", 0.0105, 0.25, 0.9236], ["O", "2e", 0.558, 0.25, 0.1725], ["Cl", "2e", 0.8058, 0.25, 0.6196]], "relaxed_in": "r²SCAN+rVV10", "starting_structure": "a guess, made by putting other elements into a known structure and scaling its cell"}, "ground_state": {"method": "r²SCAN+rVV10", "program": "dft", "energy_above_hull_meV_per_atom": 36, "magnetic_order": "antiferromagnetic"}, "notes_on_the_results": {"notes": ["Electrons: 2.67 mₑ along b, 2.69 along a and 3200 normal to the ab plane, with a harmonic mean of 4.02. Within the layers the mass runs from 2.67 mₑ along b to 2.69 along a, with a harmonic mean of 2.68. Their density-of-states mass, with all bands and valleys, is 5.11 mₑ. At the edge's own wavevector, the next band of its spin lies 0.15 eV higher. Among the states within 0.1 eV of the edge, that vertical distance falls to about 0.03 eV.", "The gap of these bands, 1.09 eV, is well under HSE06's, 2.89, so their edges may be other states than the real ones, or have other shapes.", "The magnetic cell is twice as large as the crystal's primitive cell. That folds the bands, so the next band can be the same one, brought from another wavevector.", "The remaining notes are on the crystal's structure and ground state.", "The crystal's relaxation began in space group Cmcm with 8 atoms in the primitive cell, and didn't keep that symmetry."], "on_the_method": {"known_error": "We have no test on magnets or on bands as narrow as its electrons' and holes', whose masses depend strongly on the functional, and whose real carriers often hop as small polarons."}}, "run_times": {"this_property": ["r²SCAN+rVV10 single point with band energies, 5 runs (16 atoms, 147 k-points, spin-polarised): from 2.1 min (bands at 110 k-points) to 3.7 min (bands at 320 k-points) on 16 vCPUs (Intel Xeon), summing to 14 min.", "BoltzTraP2, band interpolation and Boltzmann transport (16 atoms, 22 bands, 375 irreducible k-points): 6 s on 4 vCPUs (AMD EPYC).", "Together these used 3.8 vCPU-hours."]}}